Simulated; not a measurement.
{"formula": "BaO", "space_group": "Fm-3m", "property": "band gap under pressure", "method": {"name": "r²SCAN, from cells of slightly less and more volume with the shape and atoms relaxed, at 0 K", "program": "dft", "known_error": "In our tests of r²SCAN on nine mostly stiff crystals without moments, the gap's dE/d ln V was on average 1.0 eV from the measured one and its dE/dP 7 meV per GPa, though a soft crystal's error per GPa can be many times that."}, "notes": ["The remaining notes are on the crystal's structure and ground state.", "The gap in r²SCAN is typically 20 to 30% too narrow, by our tests."], "values": {"gap_slope_with_pressure_meV_per_GPa": -43.4, "gap_slope_with_log_volume_eV": 3.29, "least_direct_gap_slope_with_log_volume_eV": 3.29, "hydrostatic_bulk_modulus_GPa": 75.9}, "measured": ["The measured bulk modulus is 75.4 GPa (quoted by Toher et al., arXiv:1611.05714, 2016).", "Crystals usually soften as they warm, so a modulus that is measured at room temperature tends to lie below the true one at 0 K.", "Measured: bulk modulus 74.06 GPa (298 K, isothermal).", "Measured: bulk modulus 72 GPa (adiabatic).", "Measured: bulk modulus 66.2 GPa (halite, isothermal)."], "structure": {"cell": {"a": 5.544}, "sites": [["Ba", "4a", 0, 0, 0], ["O", "4b", 0.5, 0.5, 0.5]], "relaxed_in": "r²SCAN", "starting_structure": "a measured one from the Crystallography Open Database"}, "ground_state": {"method": "r²SCAN", "program": "dft", "energy_above_hull_meV_per_atom": 0, "band_gap_eV": 2.38, "magnetic_order": "none"}, "notes_on_the_results": {"notes": ["With 2% less and more volume (steps of 0.02 in ln V), and the shape and atoms relaxed, the pressure changes by +1.59 and −1.45 GPa, which is a bulk modulus of 75.9 GPa.", "The r²SCAN gap changes by −68 meV when squeezed and by +64 meV when stretched, so dE/d ln V is 3.29 eV and dE/dP is −43.4 meV per GPa.", "The gap stays direct, so the least direct gap has nearly the same slope."]}, "run_times": {"this_property": ["r²SCAN relaxation in a fixed cell, 3 runs (2 atoms, 1,024 k-points, 1 step): 2 to 5 s each on 4 vCPUs (Intel Xeon), summing to 10 s.", "r²SCAN single point with band energies, 3 runs (2 atoms, 6×6×6 k-mesh, bands at 32 k-points): 1 to 3 s each on 4 vCPUs, summing to 6 s.", "Together these used 64 vCPU-seconds."]}}